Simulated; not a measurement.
{"formula": "Ca3InP", "space_group": "C2/m", "property": "optical response and colour of a metal", "method": {"name": "r²SCAN+rVV10", "program": "dft", "known_error": "In our tests on 21 metals, its reflectance near 633 nm missed the measured one by 4 percentage points in the median, but by 19 to 28 in copper, TiN and AuAl₂, and in an earlier test by 38 in VN."}, "notes": ["The spectrum is that of independent particles, without local fields or spin–orbit coupling. The free electrons' damping isn't calculated, but taken as 0.1 eV. The transitions between bands are smeared by 0.1 eV, and their lifetimes, which would smooth peaks and dips, are left out.", "A reflectance is a flat surface's at normal incidence, and the colour is that of its mirror reflection in daylight. They and ε are means over polarisations. The film is free-standing and has that mean ε, and the sunlight is AM1.5G. The sphere is far smaller than the wavelength, and a value for a range is a mean over photon energy.", "The lowest plasmon is taken as the first energy at which ε₁ rises through zero with an ε₂ under 2, or under 5 if that zero is sharp. The strongest peak of energy loss can lie far higher. Over 8 eV ε₁ often grazes zero, so the plasmon can be many eV wide, and another zero could have counted. Its energy hasn't been tested against measurement."], "values": {"unscreened_plasma_energy_of_free_electrons_eV": 2.31, "least_unscreened_plasma_energy_over_polarisations_eV": 0.54, "polarisation_of_plasmon_and_onset": "in the direction in which the crystal conducts best", "lowest_plasmon_eV": 11.35, "interband_onset_eV": null, "reflectance_percent": {"450 nm": 40, "550 nm": 43, "633 nm": 41, "650 nm": 41}, "permittivity_at_633_nm": {"ε1": 6.9, "ε2": 13}, "interband_ε2": {"0.5 eV": 7.4, "0.75 eV": 10, "1 eV": 8.0, "1.25 eV": 9.7, "1.5 eV": 12, "2 eV": 14, "3 eV": 8.7, "5 eV": 4.7}, "colour_CIELAB": {"L*": 71, "a*": -3, "b*": 2, "C*": 3}, "sunlight_absorbed_by_an_opaque_piece_percent": 57, "daylight_through_a_10_nm_film_percent": 34, "width_of_hyperbolic_range_eV": 0.59, "absorption_of_a_small_sphere_in_water_um2_per_um3": {"400 to 700 nm": 20, "700 to 1350 nm": 6.8}, "mean_interband_ε2_from_800_to_2500_nm": 9.3}, "structure": {"cell": {"a": 12.682, "b": 5.657, "c": 8.959, "beta": 109.54}, "sites": [["Ca", "4i", 0.0942, 0, 0.2185], ["Ca", "4i", 0.1728, 0, 0.6434], ["Ca", "4i", 0.3665, 0, 0.1029], ["In", "4i", 0.4027, 0, 0.5549], ["P", "4i", 0.1357, 0, 0.9322]], "relaxed_in": "r²SCAN+rVV10", "starting_structure": "a calculated one from the Alexandria database"}, "ground_state": {"method": "r²SCAN+rVV10", "program": "dft", "energy_above_hull_meV_per_atom": 91, "magnetic_order": "none"}, "notes_on_the_results": {"notes": ["The free electrons' plasma energy is 2.31 eV (3.7 along a, 1.4 along b and 0.5 perpendicular to the ab plane). The plasmon is given for light polarised in the direction in which the crystal conducts best. That polarisation's ε₁ first rises through zero at 1.07 eV, but with an ε₂ of 10 that is too damped to count as a plasmon. The lowest zero that is sharp, or has little loss, is the plasmon at 11.35 eV.", "Up to 8 eV, the mean ε₂ of the transitions between bands has a local peak of 13 at 2.1 eV. For light polarised in the direction in which the crystal conducts best, the ε₂ of the transitions between bands is already over 1 at 0.3 eV, the lowest energy that is looked at, so no onset is given. A clear window, in which it stays under 1 just above the plasmon, is looked for only where the plasmon lies under 5 eV.", "At 633 nm, by axis, ε is 0.96 + 9.7i at 9° from a, 7.2 + 9.6i along b and 13 + 20i nearly perpendicular to the ab plane. Depending on the polarisation, the reflectance runs from 35 to 49%, a contrast of 14 points.", "The absorption of a small sphere of it in water has no strong, clear peak between 0.5 and 5 eV, but rises to 76 μm² per μm³ by 5 eV. The sphere's plasmon needs ε₁ near −3.5 and a small ε₂.", "From 0.3 eV, the lowest energy that is looked at, to 0.89 eV the crystal is hyperbolic: ε₁ is negative for one polarisation and positive for another, and in both larger in size than ε₂. The loss matters least at 0.52 eV, where ε is −47 + 22i along a and 16 + 0.91i perpendicular to the ab plane. Its upper end is set by the negative ε₁, and just beyond it ε is −7.6 + 7.8i at 4° from a."]}, "run_times": {"this_property": ["r²SCAN+rVV10 single point with independent-particle optics (10 atoms, 192 k-points, 161 bands, k·p interpolation between the k-points): 55 s on 16 vCPUs (AMD EPYC)."]}}